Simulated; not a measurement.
{"formula": "Cr3Si", "space_group": "Pm-3n", "property": "surface energy and work function", "of": {"face": "(1 1 0)", "terminations": ["Cr, with Cr at 0.79 Å and Si at 1.59 Å beneath it as cut", "Cr, with Si at 0.80 Å beneath it as cut"]}, "method": {"name": "r²SCAN on a slab", "program": "dft", "known_error": "In our r²SCAN tests on four faces of Fe and Ni, work functions were 0.25 to 1.0 eV too low, and Fe's mean surface energy matched measurement; other magnets' are untested."}, "notes": ["The slab was started in the crystal's magnetic order, and no other was tried at the face.", "The surface stress is rough: in our test on one face of a metal, it went from 0.8 to 1.9 N/m with the mesh and the thickness.", "The moments are sizes, for each element's outermost atoms, however deep those lie. Each is within a sphere whose radius is about 0.4 of its atom's shortest bond, so a change in that bond at the face changes the value by that alone.", "The cut breaks 48.6 Cr–Cr (2.25 to 2.77 Å) and 27.8 Cr–Si (2.51 to 2.53 Å) bonds per nm², for the two new faces together.", "The slab's two sides differ, so its energy and stress are their means, and any pair of numbers is in the order of the terminations.", "The slab is bare and stoichiometric. A learned potential (PET-OMat) chose its cut and starting positions, from which r²SCAN relaxed it, with its middle held. A reconstruction may have been missed, and no other thickness was tried.", "The remaining notes are on the crystal's structure and ground state.", "r²SCAN can give a metal moments that are too large, or that the real one lacks, and can choose the wrong order."], "caution": "The crystal's structure or ground state is in some doubt; see the notes after the results.", "values": {"mean_surface_energy_J_per_m2": 2.71, "work_function_eV": [4.76, 3.88], "mean_tensile_surface_stress_averaged_over_directions_N_per_m": -2.1, "outer_atoms_move_out_from_slab_middle_A": [{"Cr": 0.04}, {"Cr": 0.03}], "moment_within_spheres_of_topmost_atoms_μB": [{"Cr": 2.78}, {"Cr": 2.81}], "their_moment_within_spheres_in_the_crystal_μB": [{"Cr": 1.01}, {"Cr": 1.01}]}, "measured": ["Measured on Cr3Si (phase not stated): work function 3.23 eV (1400 K, thermionic emission)."], "structure": {"cell": {"a": 4.509}, "sites": [["Cr", "6c", 0.25, 0, 0.5], ["Si", "2a", 0, 0, 0]], "relaxed_in": "r²SCAN", "starting_structure": "a measured one from the Crystallography Open Database", "slab": {"atoms": 32, "thickness_A": 12.7, "surface_cell": {"a": 4.51, "b": 6.39, "gamma": 90.3}}}, "ground_state": {"method": "r²SCAN", "program": "dft", "energy_above_hull_meV_per_atom": 0, "magnetic_order": "antiferromagnetic"}, "notes_on_the_results": {"notes": ["Another cut of this face gives 2.57 J/m², as the mean of its two sides.", "Another cut of this face gives 2.71 J/m².", "The remaining notes are on the crystal's structure and ground state.", "Learned potentials relaxed some other structures of this formula and put them higher, and DFT didn't calculate them, so one may still be lower.", "In its magnetic order, a distortion strains the crystal by up to 0.4%, which is averaged out in the structure that is given."]}, "run_times": {"this_property": ["The learned potential PET-OMat, first guess at the structure, which DFT may not use (8 atoms): 11 s on 4 vCPUs (Intel Xeon).", "The learned potential PET-OMat, screening and relaxations of candidate slabs, 3 runs (at most 96 atoms): from 54 s (1 face) to 2.1 min (8 faces) on 16 vCPUs, summing to 4.1 min.", "r²SCAN relaxation in a fixed cell, 7 runs (spin-polarised, cell with vacuum): from 10 min (24 atoms, 64 k-points, 6 steps) to 97 min (64 atoms, 24 k-points, 6 steps) on 16 vCPUs, summing to 4.7 h.", "r²SCAN single point, 12 runs (spin-polarised): from 4.1 min (8 atoms, 2,160 k-points) to 35 min (64 atoms, 45 k-points, cell with vacuum) on 16 vCPUs, summing to 2.6 h.", "r²SCAN single point (64 atoms, 60 k-points, spin-polarised, cell with vacuum): 20 min on 32 vCPUs (AMD EPYC).", "Together these used 130 vCPU-hours.", "These runs were for 7 cuts of its faces together."]}}